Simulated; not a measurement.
{"formula": "K3LiTl2I6", "space_group": "C2/m", "property": "electric field gradients and quadrupole couplings", "method": {"name": "r²SCAN+rVV10", "program": "dft", "known_error": "In our tests on 74 crystals, 83 quadrupole couplings of various elements lay typically 10% from the measured ones, and within 25% four times in five, though small ones can be far off."}, "notes": ["The gradients are for atoms at rest. Vzz is the tensor's principal value of largest size. A coupling is the size of eQVzz/h, for the isotope's tabulated quadrupole moment Q (Stone, IAEA, INDC(NDS)-0833, 2021). A site's number counts its element's sites in the structure's order.", "Spin–orbit coupling is left out, which can move the gradients at and beside Tl and I. In our tests it moved some heavy elements' by next to nothing, and Bi's in Bi₂Se₃ by over half.", "We haven't compared a gradient at Tl with measurement, so the known error doesn't cover it.", "The remaining notes are on the crystal's structure and ground state.", "Without spin–orbit coupling, the gap in r²SCAN+rVV10 of a halide of Tl or Pb is typically about 10% too narrow.", "With spin–orbit coupling a gap in r²SCAN+rVV10 is usually too narrow, so it needn't be nearer the real one than the gap without."], "caution": "Some of these results are doubtful; see the notes after them.", "values": {"sites": {"K1": {"Vzz_1e21_V_per_m2": 1.05, "asymmetry": 0.97, "isotope": "39K", "quadrupole_coupling_size_MHz": 1.53, "highest_NQR_line_MHz": 0.875}, "K2": {"Vzz_1e21_V_per_m2": -0.53, "asymmetry": 0.45, "isotope": "39K", "quadrupole_coupling_size_MHz": 0.773, "highest_NQR_line_MHz": 0.4}, "Li": {"Vzz_1e21_V_per_m2": 0.0}, "Tl": {"Vzz_1e21_V_per_m2": 2.36, "asymmetry": 0.11}, "I1": {"Vzz_1e21_V_per_m2": -1.74, "asymmetry": 0.5, "Vzz_axis": "at 62° to its shortest bond (to Li)", "isotope": "127I", "quadrupole_coupling_size_MHz": 29.0, "highest_NQR_line_MHz": 8.32}, "I2": {"Vzz_1e21_V_per_m2": -1.6, "asymmetry": 0.97, "isotope": "127I", "quadrupole_coupling_size_MHz": 26.5, "highest_NQR_line_MHz": 7.05}}}, "structure": {"cell": {"a": 8.443, "b": 14.561, "c": 8.315, "beta": 109.87}, "sites": [["K", "2a", 0, 0, 0], ["K", "4g", 0, 0.3231, 0], ["Li", "2d", 0, 0.5, 0.5], ["Tl", "4h", 0, 0.1629, 0.5], ["I", "4i", 0.2746, 0, 0.7412], ["I", "8j", 0.2304, 0.3461, 0.7333]], "relaxed_in": "r²SCAN+rVV10", "starting_structure": "a calculated one from the Alexandria database"}, "ground_state": {"method": "r²SCAN+rVV10", "program": "dft", "energy_above_hull_meV_per_atom": 35, "magnetic_order": "none"}, "notes_on_the_results": {"notes": ["By Löwdin's projections, I1's p orbital along the axis of Vzz holds 1.85 electrons, and the two across it 1.85 each on average; I2's p orbital along the axis of Vzz holds 1.84 electrons, and the two across it 1.86 each on average. These counts move charge from anions to cations, so they compare only between sites with like neighbours, and to about 0.03 electron. In our tests an imbalance of under 0.2 electron followed the gradient poorly.", "At Li, Vzz is under 0.005 in size, and is counted as zero.", "Where the asymmetry is near 1, Vzz's sign and axis say little."]}, "run_times": {"this_property": ["r²SCAN+rVV10 single point with electric field gradients (12 atoms, 100 k-points): 18 s on 16 vCPUs (Intel Xeon).", "r²SCAN+rVV10 single point (12 atoms, 100 k-points): 18 s on 16 vCPUs (Intel Xeon).", "Together these used 9.6 vCPU-minutes."]}}